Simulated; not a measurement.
{"formula": "CaCrNiP2", "space_group": "I-4m2", "property": "magnetic ordering temperature, exchange couplings and magnons", "method": {"name": "r²SCAN linear response, with a classical Monte Carlo", "program": "The DFT code and UppASD 6.0.2"}, "notes": ["The spins are turned slightly, with all the electrons free to relax, and the energy is mapped on E = −Σ J e·e over pairs of unit vectors, so a positive J favours parallel spins.", "The Curie–Weiss temperature is much rougher than an ordering temperature, and can have the wrong sign where couplings compete.", "A coupling's neighbours are the number of such pairs that an atom of its first site has, on average.", "The remaining notes are on the crystal's structure and ground state.", "r²SCAN puts the magnetic metals Cr, Fe and Co too low in energy beside many of their compounds, so one that has been made can seem unstable, most of all where that element is among its competing phases.", "r²SCAN can give a metal moments that are too large, or that the real one lacks, and can choose the wrong order."], "structure": {"cell": {"a": 3.774, "c": 11.475}, "sites": [["Ca", "2a", 0, 0, 0], ["Cr", "2c", 0, 0.5, 0.25], ["Ni", "2d", 0, 0.5, 0.75], ["P", "4e", 0, 0, 0.3625]], "relaxed_in": "r²SCAN", "starting_structure": "a calculated one from the Alexandria database"}, "values": {"curie_temperature_K": 708, "mean_field_temperature_K": 1110, "curie_weiss_temperature_K": 1110, "model_keeps_the_order": true, "magnon_bandwidth_meV": 711, "spin_wave_stiffness_meV_Å2": 728, "exchange_stiffness_pJ_per_m": 7.0, "mean_spins_with_what_they_induce_μB": {"Cr": 1.97}, "chief_couplings": [{"pair": "Cr–Cr", "distance_Å": 3.77, "neighbours": 4, "J_meV": 76.8}, {"pair": "Cr–Cr", "distance_Å": 5.34, "neighbours": 4, "J_meV": -16.1}, {"pair": "Cr–Cr", "distance_Å": 6.33, "neighbours": 8, "J_meV": 4.8}, {"pair": "Cr–Cr", "distance_Å": 7.55, "neighbours": 4, "J_meV": -3.3}, {"pair": "Cr–Cr", "distance_Å": 8.44, "neighbours": 8, "J_meV": 2.1}]}, "ground_state": {"method": "r²SCAN", "program": "dft", "energy_above_hull_meV_per_atom": 34, "magnetic_order": "ferrimagnetic"}, "notes_on_the_results": {"notes": ["In this calculation it is a metal. The moment on Ni (0.32 μB) counts as induced, and not as a spin. Induced moments are by Hirshfeld's partitioning.", "All of one atom's couplings add up to: Cr +288 meV. The model fades them out between 12 and 24 Å, and each sum is of the faded ones, though the chief couplings are given whole.", "In the model this order is stable against every small turn, so no spiral, canting or other order lies lower.", "The magnons are from linear spin-wave theory without anisotropy. Their stiffness is the geometric mean of three principal values that run from 560 to 830 meV Å². The higher magnons would be broadened by the electrons' spin flips.", "The response is on a k-mesh of 1,125 points, with a smearing of 0.1 eV.", "A metal's distant couplings converge slowly. In our test on 142 metals of up to 16 atoms, by the force theorem, a k-mesh 1.5 times as fine, with the couplings faded out by 36 Å, changed the mean-field temperature by a median 1%. It changed those stiffnesses and magnon speeds that we would give as values by a median 3%, and one in ten by over 14%, and it reversed the order's stability against small turns in 9 of the metals."]}, "run_times": {"this_property": ["r²SCAN single point (5 atoms, 200 k-points, spin-polarised, light settings): 7 s on 4 vCPUs (AMD EPYC).", "r²SCAN single point with exchange couplings (5 atoms, 1,125 k-points, spin-polarised): 7.5 min on 4 vCPUs (Intel Xeon).", "UppASD, classical Heisenberg Monte Carlo temperature scan with the model's ground state and spin waves (1 spin and 350 couplings per cell, supercells of some thousands of spins): 4.8 min on 2 vCPUs (AMD EPYC).", "Together these used 40 vCPU-minutes."]}}